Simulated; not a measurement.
{"formula": "Co3In2O8", "space_group": "C2/m", "property": "magnetic ground state among collinear orders", "method": {"name": "r²SCAN+U (U = 2.3 eV on Co)", "program": "dft", "known_error": "On oxides and halides with a U in our tests, it told rightly whether a magnet has a net moment or is an antiferromagnet in 158 of 184, missed measured ordered moments by 0.3 μB on average, and gave an order to 10 of 11 that really have none. Its competing phases and elements may have used one too. Put on one zero, their energies agreed within 0.13 meV per atom in nine of ten, but about one magnetic run in fifty ended in another state."}, "notes": ["The moments are spins alone, and a site's is that within a sphere whose radius is about 0.4 of its atom's shortest bond.", "A label such as Co2 counts that element's sites, in the structure's order."], "caution": "Some of these results are doubtful; see the notes after them.", "structure": {"cell": {"a": 10.403, "b": 5.724, "c": 4.837, "beta": 109.92}, "sites": [["Co", "2a", 0, 0, 0], ["Co", "4h", 0, 0.2546, 0.5], ["In", "4i", 0.277, 0, 0.8354], ["O", "4i", 0.1006, 0, 0.4116], ["O", "4i", 0.3966, 0, 0.5608], ["O", "8j", 0.1117, 0.2224, 0.8975]], "relaxed_in": "r²SCAN+U (U = 2.3 eV on Co)", "starting_structure": "a calculated one from the Alexandria database"}, "values": {"magnetic_order": "ferromagnetic", "kind_of_order_is_decided_in_this_method": false, "net_moment_μB_per_formula_unit": 1.0, "magnetisation_T": 0.086, "site_moments_μB": {"Co2": 0.23, "O2": 0.18, "O3": 0.03}, "spin_polarisation_at_fermi_level_percent": -100, "whole_band_gap_of_the_insulating_spin_eV": 2.48, "list_of_orders": [{"order": "parallel spins", "energy_meV_per_magnetic_atom": 0}, {"order": "no moments", "energy_meV_per_magnetic_atom": 51}, {"order": "parallel spins (2.8 μB on only 1/3 of the Co)", "energy_meV_per_magnetic_atom": 457}, {"order": "spins opposed in none of the Co1–Co1 pairs at 4.84 Å, none at 5.72 Å and all at 5.94 Å (2.8 μB on only 1/3 of the Co)", "energy_meV_per_magnetic_atom": 460}]}, "ground_state": {"method": "r²SCAN+U", "program": "dft", "energy_above_hull_meV_per_atom": 55}, "notes_on_the_results": {"notes": ["A like structure relaxes to a lower minimum, which may have another magnetic order, so the kind of order isn't decided.", "By their coarse meshes of k-points, the list's energies can be several meV off.", "The polarisation is averaged over about 0.1 eV, and is negative since it favours the minority spin.", "Another structure of this formula, one from Alexandria in space group C2/m, which starts out like the crystal and relaxes to a lower minimum, lies 9 meV per atom below the crystal.", "This is the lowest state found from 18 collinear starts. The list's distances and energies, per magnetic atom, are from rougher runs with fewer k-points, on the structure relaxed from parallel spins. With the two compared states relaxed and with the full k-points, the best other state lies 50 meV per magnetic atom higher. The list leaves out further states, from +466 up. The atoms that count as magnetic here are 2/3 of the Co.", "The electrons with a U may settle in several states, and this is the lowest that a search found in this cell. A run that starts from free atoms' orbitals, with high parallel spins, ends instead in another metallic state with moments of 3.0 μB. That lies 218 meV per atom above the lowest state that a search of the orbitals finds, with both on a starting guess that a learned potential had relaxed and DFT hadn't.", "It is a half-metal, with its gap in the majority spin.", "The crystal comes out as a metal with its U, which suits insulators: a U favours moments, and an order of charges or orbitals that would open a gap can be missed."]}}